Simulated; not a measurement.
{"formula": "Co2Al3", "space_group": "I4/mmm", "property": "Bader charges", "method": {"name": "r²SCAN, with Bader's analysis of the density", "program": "our DFT code", "known_error": "In our tests on over 100 crystals, our DFT code's and VASP's mean charges of an element differed by 0.01 e in the median, and by about 0.3 e at most, in perchlorates, where our DFT code's match a calculation with all the electrons."}, "notes": ["Sites are numbered by element in the order of the structure's list, and are given only where an element's atoms differ by 0.05 e or more.", "A Bader charge is not an oxidation state: in a salt it's usually smaller, and in an alloy it also counts how the atoms share the space.", "Our own script averages the atoms' charges, and gives any maximum of the density on a bond between two like atoms of a non-metal or metalloid to those atoms.", "Electrons between the atoms, as in an electride, count as an atom's unless the density has a maximum there.", "The remaining notes are on the crystal's structure and ground state.", "r²SCAN puts the magnetic metals Cr, Fe and Co too low in energy beside many of their compounds, so one that has been made can seem unstable, most of all where that element is among its competing phases.", "r²SCAN can give a metal moments that are too large, or that the real one lacks, and can choose the wrong order."], "caution": "The crystal's structure or ground state is in some doubt; see the notes after the results.", "structure": {"cell": {"a": 2.949, "c": 14.02}, "sites": [["Co", "4e", 0, 0, 0.3981], ["Al", "2a", 0, 0, 0], ["Al", "4e", 0, 0, 0.1899]], "relaxed_in": "r²SCAN", "starting_structure": "a calculated one from the Alexandria database"}, "values": {"mean_charges_e": {"Co": -2.43, "Al": 1.62}, "charges_of_unlike_sites_e": {"Al1": 1.87, "Al2": 1.49}, "mean_basin_volumes_Å3": {"Co": 20.1, "Al": 6.9}}, "ground_state": {"method": "r²SCAN", "program": "our DFT code", "energy_above_hull_meV_per_atom": 19, "magnetic_order": "antiferromagnetic", "kind_of_order_is_decided_in_this_method": false}, "notes_on_the_results": {"notes": ["The remaining notes are on the crystal's structure and ground state.", "The magnetic order is undecided, since the lowest states are too close to rank with confidence."]}, "run_times": {"this_property": ["Our DFT code, r²SCAN single point with Bader charges (10 atoms, 800 k-points, spin-polarised): 18 s on 16 vCPUs (AMD EPYC)."]}}